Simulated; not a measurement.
{"formula": "YAlO3", "space_group": "Pnma", "property": "point defect", "of": {"defect": "Zr on Y's site"}, "method": {"name": "r²SCAN supercell at one k-point, searched from several starting structures in PBEsol, corrected for its size, and set against HSE06's band edges", "program": "VASP 6.6.1, with our DFT code for the band edges and the permittivity, and pydefect 0.10.1 for the correction"}, "notes": ["Charges from +1 to −3 were calculated, in a supercell of 80 atoms whose images lie 10.4 Å apart. There, at one mean-value k-point, away from Γ, VASP relaxed 33 defect structures with PBEsol, and then, with r²SCAN, the best at each charge that the defect held. A relaxation stops, often at its first step in the second functional, once it is predicted to gain under 4 meV more in the first or 8 meV in the second, and that gain is counted. One that runs out of steps may have up to 50 meV left. The size correction (after Kumagai and Oba) uses a static permittivity of 16.2 to 17.6 by axis.", "The remaining notes are on the crystal's structure and ground state.", "The gap in r²SCAN is typically 20 to 30% too narrow, by our tests."], "caution": "Some of these results are doubtful; see the notes after them.", "values": {"host_band_gap_eV": 7.36, "stable_charges": [1, 0, -1, -2], "transition_levels": [{"charges": "+1/0", "above_valence_band_eV": 5.53, "below_conduction_band_eV": 1.83}, {"charges": "0/-1", "above_valence_band_eV": 6.39, "below_conduction_band_eV": 0.97}, {"charges": "-1/-2", "above_valence_band_eV": 7.13, "below_conduction_band_eV": 0.23}], "formation_energy_with_fermi_level_at_valence_band_top_eV": {"+1": -3.46, "0": 2.07, "-1": 8.46, "-2": 15.59, "-3": 23.14}, "formation_energy_with_fermi_level_in_mid_gap_eV": 0.22, "growth_for_these_energies": {"favours_the_defect": "most", "chemical_potentials_from_elements_at_0_K_eV": {"Zr": -0.79, "Y": -1.73}, "in_equilibrium_with": ["solid Y₃Al₅O₁₂ from the Materials Project", "solid ZrAl₂ from the Materials Project", "solid Y₄Zr₃O₁₂ from the Materials Project"]}, "unpaired_electrons": {"+1": 0, "0": 1, "-1": 2, "-2": 3}, "capture_of_a_carrier": {"charge_before": 0, "captures": "hole", "zero_phonon_line_eV": 5.53, "relaxation_energy_eV": 1.11, "mean_phonon_energy_meV": 69, "huang_rhys_factor": 16.0, "classical_barrier_to_nonradiative_capture_eV": 4.42, "emission_peak_if_radiative_eV": 4.43, "emission_width_at_300_K_eV": 0.7}}, "structure": {"cell": {"a": 5.326, "b": 7.378, "c": 5.18}, "sites": [["Y", "4c", 0.0528, 0.25, 0.4879], ["Al", "4a", 0, 0, 0], ["O", "4c", 0.4783, 0.25, 0.584], ["O", "8d", 0.2066, 0.5443, 0.7063]], "relaxed_in": "r²SCAN", "starting_structure": "a calculated one from the Materials Project"}, "ground_state": {"method": "r²SCAN", "program": "our DFT code", "energy_above_hull_meV_per_atom": 0, "magnetic_order": "none"}, "notes_on_the_results": {"notes": ["Aligned by the mean electrostatic potential, HSE06's valence-band top lies 0.82 eV below r²SCAN's, and its conduction-band bottom 0.28 eV above r²SCAN's, whose gap is 6.27 eV with the supercell's settings. Unless it is said below, a deep level stays put while those edges move, so its depth changes by that edge's shift.", "With r²SCAN, VASP also ran the states that are stable or nearly so in a larger supercell, of 200 atoms whose images lie 13.8 Å apart, but at a charge of −3, a carrier that was held in the first cell didn't stay localised there. So they all keep the first cell's energies, of which that state's is less sure than usual.", "At a charge of +1, it has 8 O at 2.13 to 2.54 Å, where Y had 8 O at 2.25 to 2.58 Å. At a charge of 0, with one unpaired electron and 90% of the atoms' spin on one Zr, it has 8 O at 2.24 to 2.47 Å, where Y had 8 O at 2.25 to 2.58 Å. At a charge of −1, with two unpaired electrons and 84% of the atoms' spin on one Zr, it has 8 O at 2.27 to 2.75 Å, where Y had 8 O at 2.25 to 2.58 Å. At a charge of −2, with three unpaired electrons and 68% of the atoms' spin on one Zr, it has 6 O at 2.28 to 2.52 Å, where Y had 8 O at 2.25 to 2.58 Å (of which 2 O are now 2.95 to 3.00 Å away), and lies 0.4 Å off the site.", "At a charge of 0 the defect can capture a hole from the valence-band top, which frees 5.53 eV. The atoms then move, by 1.7 amu^½ Å in mass-weighted distance, and give 1.11 eV to phonons, so the emission peaks at 4.43 eV. Of that relaxation, 0.42 eV is the correction for the cell's size, mostly for the ions' polarisation beyond it. The motion and its forces are only those within the cell. By the forces that set off that motion, the phonons' mean energy is 69 meV, and so the Huang–Rhys factor is 16. That makes the band 0.65 eV wide at half its height in the cold, and 0.70 eV at 300 K. The two states' parabolas cross 4.4 eV up, which is the classical barrier to capture without light. Any error in HSE06's gap passes into these energies. Stiff modes rule the phonons' mean energy, so the Huang–Rhys factor is a lower bound. This isn't the light of a transition within Zr's own d or f shells, which wasn't calculated. The hole is taken from its band's edge, though by this method it first traps itself in this crystal, by 0.49 eV, which would lower the zero-phonon line by as much. In our tests in GaN, this method's emission peaks were 0.15 to 0.9 eV too low.", "Where Zr has a partly filled d or f shell, its levels are less sure, since r²SCAN misplaces such a shell. That near the conduction-band bottom, and at so high a charge, (−1/−2) may not lie in the gap at all, given the error of the correction for the cell's size.", "O₂ is taken as no richer than at 1000 K and 1 bar, and all else is at 0 K. With the Fermi level less than 3.46 eV above the valence-band top its energy is below zero, so it would form until it had pushed the Fermi level back.", "At a charge of −3, where it isn't stable, the last carriers may be the band's own, which only so small a cell holds near the defect. The level (−1/−2) lies inside r²SCAN's own conduction band, and would leave the gap if it moved with that edge to HSE06's. By this method, the last electron at a charge of −2 is bound hardly more deeply, if at all, than one that traps itself in the perfect crystal, which gains 0.43 eV with its self-interaction avoided. So it may belong or pass to the host, and that charge may not be stable. Each charge's spin was chosen at a k-point that splits degenerate levels, and in PBEsol unless another came close there, so a higher one may be the true one. Only the nearest neighbours are listed, so longer bonds may be left out. HSE06 often makes so wide a gap too narrow, by a few tenths of an eV or, in the widest, by over 2 eV, so levels may lie further from one edge or both than is given, and one just inside the true gap may be missed. The edges' error also passes into the formation energies of charged states, and of those with a shallow or localised carrier."], "on_the_method": {"known_error": "Twenty donors' levels were 0.15 eV from measured ones on average, but the seven deeper than 0.1 eV were 0.4 off and the worst 1.4; formation energies were 0.5 eV off for Schottky and Frenkel pairs, nearly all in halides, and a like calculation of neutral oxygen vacancies was 0.8 eV off."}}, "run_times": {"this_property": ["Our DFT code, r²SCAN single point (20 atoms, 54 k-points): 7 s on 4 vCPUs (Intel Xeon 6975P-C).", "Our DFT code, HSE06 single point with band energies (20 atoms, 24 k-points, bands at 6 k-points): 25 s on 16 vCPUs (Intel Xeon 6975P-C).", "Our DFT code, r²SCAN single point with band energies (20 atoms, 96 k-points, bands at 4 k-points): 18 s on 4 vCPUs (Intel Xeon Platinum 8488C).", "Our DFT code, r²SCAN DFPT Γ-point phonons, permittivity and Born charges with their ground state (20 atoms, 54 k-points, further k-points of its own for the field's response): 4 s on one H100 GPU.", "pydefect, finite-size charge corrections, 40 runs: 2 to 5 s each on 4 vCPUs, summing to 1.7 min.", "Its runs, timed or not, include those on the perfect crystal, and any on an element, but not those behind its hull of competing phases."]}}